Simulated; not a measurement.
{"formula": "Bi2(SeO3)3", "space_group": "P2_1/c", "property": "vacancy", "of": {"defect": "Bi vacancy", "site": ["Bi", "4e", 0.1534, 0.1377, 0.3439], "charge": 0}, "method": {"name": "r²SCAN supercell, relaxed in a fixed cell", "program": "dft", "known_error": "In 25 pure metals the vacancy's energy was 0.3 eV from the measured one on average and up to 1.1 eV off, and five vacancies other than O's in compounds with a gap were 0.2 to 1.1 eV too low; no alloy or metallic compound was checked, and of magnetic compounds only two oxides, whose O vacancies were 0.3 and 0.9 eV too high."}, "notes": ["It is in a supercell of 112 atoms that repeats every 9.5 Å.", "In the compound the chemical potential of Bi is at most its element's, and wherever it is lower, the vacancy costs less by as much.", "Only the neutral defect was calculated, though in a crystal with a gap a charged one may cost less.", "An element's sites are numbered in the order in which the structure lists them.", "The values leave out spin–orbit coupling.", "The remaining notes are on the crystal's structure and ground state.", "With spin–orbit coupling a gap in r²SCAN is usually too narrow, so it needn't be nearer the real one than the gap without."], "caution": "Some of these results are doubtful; see the notes after them.", "values": {"formation_energy_with_its_atom_put_in_its_element_eV": 6.67, "the_same_with_no_atom_moved_eV": 9.37, "element_as": "rhombohedral Bi (space group R-3m)", "change_of_net_moment_muB": 1.0}, "structure": {"cell": {"a": 13.543, "b": 4.735, "c": 15.402, "beta": 117.67}, "sites": [["Bi", "4e", 0.1534, 0.1377, 0.3439], ["Bi", "4e", 0.3313, 0.1332, 0.6887], ["Se", "4e", 0.0682, 0.7165, 0.1234], ["Se", "4e", 0.3293, 0.6224, 0.5185], ["Se", "4e", 0.4286, 0.5934, 0.8673], ["O", "4e", 0.0452, 0.6505, 0.7181], ["O", "4e", 0.057, 0.0506, 0.4326], ["O", "4e", 0.1567, 0.0551, 0.6827], ["O", "4e", 0.2131, 0.7039, 0.4109], ["O", "4e", 0.288, 0.6789, 0.6061], ["O", "4e", 0.2976, 0.0359, 0.293], ["O", "4e", 0.3179, 0.2377, 0.0102], ["O", "4e", 0.4127, 0.5573, 0.3395], ["O", "4e", 0.4892, 0.0337, 0.3003]], "relaxed_in": "r²SCAN", "starting_structure": "a measured one from the Crystallography Open Database"}, "ground_state": {"method": "r²SCAN", "program": "dft", "energy_above_hull_meV_per_atom": 0, "magnetic_order": "none"}, "notes_on_the_results": {"notes": ["Of the sites that DFT relaxed, the cheapest is Bi1.", "Relaxing moves the nearest atoms: 6 O by between 0.21 Å inwards and 0.65 Å outwards. The distances that shorten by 0.4 Å or more, to under 3.6 Å, are 1 O–Se from 3.85 to 1.74 Å, 1 Bi–O from 2.85 to 2.31 Å, 1 Bi–Se from 4.09 to 3.31 Å, 1 O–Se from 4.34 to 3.39 Å, 1 O–Se from 3.92 to 3.46 Å, 1 O–O from 3.73 to 2.55 Å and 6 more, which may include new bonds. One further Se atom moves by 1.5 Å.", "The crystal's gap in r²SCAN is 3.98 eV, and the vacancy leaves 1.0 empty states in it, about 0.5 eV above the valence band, and 2.0 empty states in it, about 2.7 eV above the valence band.", "Many real oxides, nitrides and halides trap a hole on one or two anions beside a cation's vacancy, and a functional without exact exchange tends to spread it. So such a vacancy's empty levels may lie much deeper in the gap, and nothing here shows that it is a shallow acceptor.", "A learned potential (PET-OMat) gave DFT its first guesses. It also pushed the atoms around this vacancy to look for other minima, and the lowest that it reached in that way led DFT to a higher form. From the undistorted crystal, DFT reached the same energy. Eight further starting structures for DFT had a new bond between two of the vacancy's anions. Those gave no clearly lower form. Also relaxed: Bi2 from a pushed guess, 0.32 eV higher (its largest move is O's 2.43 Å and its shortest new contact is O–O at 1.42 Å); Bi1 from a starting structure with bonded anions, 0.40 eV higher (its largest move is O's 1.13 Å and its shortest new contact is O–O at 1.27 Å); Bi1 from a pushed guess, 0.80 eV higher (its largest move is O's 1.76 Å and its shortest new contact is O–O at 1.45 Å); Bi2 from its first guess, 0.93 eV higher; Bi2 from a starting structure with bonded anions, 1.02 eV higher; Bi1 from a starting structure with bonded anions, 1.60 eV higher; Bi2 from a starting structure with bonded anions, 1.97 eV higher; Bi1 from a starting structure with bonded anions, 2.17 eV higher; Bi2 from a starting structure with bonded anions, 2.20 eV higher.", "The remaining notes are on the crystal's structure and ground state.", "The ground state's band edges weren't searched for again with spin–orbit coupling, so its gap with that may be too wide.", "Without spin–orbit coupling, a wide gap in r²SCAN of an oxide of Bi is typically within about 10% of the measured edge of absorption."]}, "run_times": {"this_property": ["The learned potential PET-OMat, relaxations of a supercell with a vacancy (111 atoms, 2 defect positions): 4.7 min on 16 vCPUs (Intel Xeon).", "r²SCAN relaxation in a fixed cell, 29 runs (4 k-points): from 85 s (111 atoms, 11 steps) to 6.2 min (111 atoms, spin-polarised, 20 steps) on 16 vCPUs (AMD EPYC), summing to 94 min.", "r²SCAN single point, 32 runs: from 27 s (56 atoms, 24 k-points) to 3.7 min (111 atoms, 12 k-points, spin-polarised) on 16 vCPUs (AMD EPYC), summing to 40 min.", "r²SCAN single point (56 atoms, 8 k-points): 28 s on 4 vCPUs (AMD EPYC).", "Together these used 37 vCPU-hours.", "Its runs, timed or not, include those on the perfect crystal, but not any shared ones behind its element's energy."]}}